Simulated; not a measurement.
{"formula": "InCrO3", "space_group": "R-3", "property": "refractive index and optical absorption", "method": {"name": "r²SCAN+U by independent particles, moved to HSE06's gap, without excitons, local fields, phonons or spin–orbit coupling", "program": "dft", "known_error": "We have no test on magnets, and in our tests on 54 other crystals with direct gaps over 1.2 eV, it missed the refractive index measured below the gap by 3% on average."}, "notes": ["In a magnet one shift for all transitions is crude, and those within an ion's own shell, which colour many such crystals, are missing.", "Spin–orbit coupling, which is left out, may change the gap and this spectrum.", "The onsets share the error of HSE06's gap. In our tests on 44 magnetic insulators of 3d metals, HSE06 missed the measured gap, mostly an edge of absorption, by 0.7 eV on average, and was usually too wide.", "The remaining notes are on the crystal's structure and ground state.", "In our tests on oxides, the gap in r²SCAN with a U missed measured ones by 0.5 eV on average, and was about as often too wide as too narrow.", "r²SCAN+U can choose the wrong magnetic order, or give one to a crystal that really has none."], "caution": "The crystal's structure or ground state is in some doubt; see the notes after the results.", "values": {"refractive_index_at_long_wavelengths": 2.1, "electronic_permittivity": 4.4, "refractive_index_at_589_nm": 2.15, "refractive_index_at_589_nm_by_polarisation": {"across c": 2.17, "along c": 2.13}, "birefringence_at_long_wavelengths": 0.033, "birefringence_at_589_nm": 0.034, "abbe_number": 27, "onset_of_direct_absorption_at_1_per_μm_eV": 4.15, "onset_above_band_gap_eV": 0.66, "onset_of_direct_absorption_at_10_per_μm_eV": 4.46, "direct_absorption_at_589_nm_per_μm": 0, "efficiency_of_an_ideal_solar_cell_0.5_μm_thick_by_direct_absorption_percent": 0.0}, "structure": {"cell": {"a": 5.242, "c": 14.137}, "sites": [["In", "6c", 0, 0, 0.1371], ["Cr", "6c", 0, 0, 0.3445], ["O", "18f", 0.0219, 0.3091, 0.255]], "relaxed_in": "r²SCAN+U (U = 1 eV on Cr)", "starting_structure": "a calculated one from the Alexandria database"}, "ground_state": {"method": "r²SCAN+U", "program": "dft", "energy_above_hull_meV_per_atom": 42, "magnetic_order": "ferromagnetic", "kind_of_order_is_decided_in_this_method": false}, "notes_on_the_results": {"notes": ["Every transition is moved up by 1.27 eV, which makes the least direct gap 4.00 eV, as in HSE06. The band gap in HSE06 is 3.49 eV, and without phonons nothing is absorbed between the two.", "The transition across r²SCAN+U's least direct gap, at Γ, is allowed: its Kane energy 2|p|²/m is 1.19 eV, as a mean over polarisations (1.8 across c and 0.00 along c). That is summed over the 2 transitions within about 0.03 eV of the lowest.", "Some polarisation reaches 1 per μm at 4.10 eV, and at 4.19 eV all of them do, a spread of 0.09 eV. By axis, it is first reached at 4.10 eV across c and 4.19 eV along c.", "Up to 11 eV, the mean ε₂, smoothed by 0.1 eV, has peaks of 2.1 at 4.7 eV and 7.5 at 7.2 eV.", "The remaining notes are on the crystal's structure and ground state.", "The magnetic order is undecided, since the lowest states are too close to rank with confidence.", "The gap depends on the order: in r²SCAN+U and on the same k-points, another state, with opposed spins and no net moment, has a gap that is 0.29 eV wider."]}, "run_times": {"this_property": ["HSE06 single point with band energies (10 atoms, 4×4×4 k-mesh, bands at 2 k-points, spin-polarised): 23 s on 16 vCPUs (AMD EPYC).", "r²SCAN+U single point with independent-particle optics (10 atoms, 8×8×8 k-mesh, 85 bands, k·p interpolation between the k-points, spin-polarised): 28 s on 16 vCPUs (AMD EPYC).", "r²SCAN+U single point with independent-particle optics (10 atoms, 8×8×8 k-mesh, 1 k-point for the optics, 26 empty bands, spin-polarised): 27 s on 16 vCPUs (AMD EPYC).", "Together these used 21 vCPU-minutes."]}}